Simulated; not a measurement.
{"series": "Si3H8* → SiH3SiHSiH3* + H* on PtSi(011)", "what_changes": "the layer that covers the face", "about": "These values are gathered from the members' own records, and the series may have further members that aren't given here. A pair of members is compared in the methods that have both. The methods disagree on it if two put it in opposite orders, each by more than any stated margin, and it's otherwise too close to tell if one is within that margin. Signs are counted likewise. A percentage is null where the mean size is within the margin. Agreement between methods doesn't show that they're right.", "quantities": [{"quantity": "the top above the free molecule, in eV", "methods_and_checks": ["Plane-wave PAW DFT. rev-vdW-DF2 made the structures and vibrations, from starts that learned potentials proposed, and r²SCAN+rVV10, optB88-vdW and RPBE are single points on those structures. optB88-vdW is close kin to rev-vdW-DF2, so their agreement shows little. RPBE has no dispersion, so it binds large fragments too weakly, to the slab and to each other. A star marks what is adsorbed. Energies are electronic, with no zero-point energy unless they say so. PET-MAD ran with D3 dispersion. A covered cell keeps its whole layer, and no barrier to getting through that is counted. Against 15 barriers of small molecules on Ru, Rh, Ir and NiAl, derived from measurements (three are those of functionals that match molecular beams, one of them RPBE), the mean absolute error was 0.41 eV (46% of the mean size) in rev-vdW-DF2, 0.50 (55%) in r²SCAN+rVV10, 0.35 (39%) in optB88-vdW and 0.16 (18%) in RPBE. On average rev-vdW-DF2 put the 7 from the gas 0.56 eV (77%) too low, the 5 splittings on the surface 0.29 eV (31%) too low and the 3 recombinations 0.28 eV (22%) too high. In rev-vdW-DF2, 29 differences between them of over 0.2 eV (0.87 on average) were 58% off, and 86% had the right sign. So rev-vdW-DF2 missed our pass mark (0.2 eV and 25%, with differences under 50% off and 85% right in sign). RPBE met it. Trends between faces are barely tested. No measured case had a halogen, a precursor or a large ligand, or was on Mo or a silicide. That check is of clean faces. Among spectators only two values were checked, water's binding among O on Ru and CO's barrier to burning among O on Rh (with 0.44 of a layer, against the measured 0.5), and the mean absolute error was 0.18 eV (20% of the mean size) in rev-vdW-DF2, 0.33 (37%) in r²SCAN+rVV10, 0.18 (21%) in optB88-vdW and 0.27 (30%) in RPBE. These are too few for a pass."], "members": [{"member": "none", "rev-vdW-DF2": -0.33, "r²SCAN+rVV10": -0.43, "optB88-vdW": -0.38, "RPBE": 0.48}, {"member": "CH2CHCH2*, 6 in the cell, or 3.8 a nm²", "rev-vdW-DF2": 0.71, "r²SCAN+rVV10": 0.7, "optB88-vdW": 0.64, "RPBE": 2.41}, {"member": "CH3*, 6 in the cell, or 3.8 a nm²", "rev-vdW-DF2": -0.32, "r²SCAN+rVV10": -0.37, "optB88-vdW": -0.41, "RPBE": 0.67}, {"member": "PF3*, 7 in the cell, or 4.4 a nm²", "note": "Its own record lists doubts. ", "r²SCAN+rVV10": -0.39, "optB88-vdW": -0.43, "RPBE": 1.36}, {"member": "F*, 8 in the cell, or 5.1 a nm²", "note": "Its own record lists doubts.", "rev-vdW-DF2": -0.15, "r²SCAN+rVV10": -0.22, "optB88-vdW": -0.22, "RPBE": 1.17}, {"member": "Cl*, 10 in the cell, or 6.3 a nm²", "note": "Its own record lists doubts.", "rev-vdW-DF2": 0.39, "r²SCAN+rVV10": 0.4, "optB88-vdW": 0.35, "RPBE": 2.08}, {"member": "Si*, 25 in the cell, or 15.8 a nm²", "note": "Its own record lists doubts.", "rev-vdW-DF2": 0.02, "r²SCAN+rVV10": 0.07, "optB88-vdW": -0.04, "RPBE": 1.01}]}]}